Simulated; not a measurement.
{"formula": "CaLa4Cu6S10", "space_group": "P-1", "property": "Seebeck coefficient against doping and temperature", "of": {"carriers": "electrons"}, "method": {"name": "Boltzmann equation at a constant relaxation time, on r²SCAN's bands with spin–orbit coupling", "program": "The DFT code and BoltzTraP2 26.3.1", "known_error": "In our only tests with gaps over 1 eV in r²SCAN, on three oxides and TiCoSb, whose gaps reach 2.2 eV, it fell short of all 14 measured coefficients, typically by a third. Our checks add no k-points between the lines that a note describes, so a value can occasionally be off by several times what they show, above all where many bands cross near an edge, as in a supercell."}, "notes": ["Each mass is that of one parabolic band with as many electrons and the same conductivity or Seebeck coefficient.", "The values without an axis are for grains of all orientations side by side. In so low a symmetry the axes are the conductivity's principal ones, which are found anew at each doping and temperature.", "While one sign of carrier conducts, the coefficient depends on how the relaxation time changes with energy, and not on its length. The second set of values has scattering in proportion to the density of states, which in doped crystals missed measurements by more, nearly always falling short, and sometimes had the wrong sign.", "The highest power factor is sought among the dopings of 10¹⁷ to 10²¹ per cm³ that give the coefficient the carriers' own sign, and leave the Fermi level within 0.5 eV of the gap.", "Doping only moves the Fermi level in the static crystal's bands, which is crude at 10²¹ per cm³. Phonon drag and polarons are left out, and whether the crystal can be so doped or so heated isn't calculated.", "The remaining notes are on the crystal's structure and ground state.", "r²SCAN puts Cu's and Ag's filled d levels too high, so such a compound's gap is typically 0.6 to 1.1 eV too narrow, and can close."], "values": {"net_doping_per_cm3": [1e+18, 1e+19, 1e+20, 1e+21], "seebeck_coefficient_microvolt_per_K": {"300 K": [-619, -422, -236, -89], "600 K": [-727, -529, -332, -149], "900 K": [-774, -576, -378, -186]}, "seebeck_coefficient_with_scattering_by_density_of_states_microvolt_per_K": {"300 K": [-529, -332, -142, -8], "600 K": [-646, -448, -253, -85], "900 K": [-712, -515, -318, -136]}, "seebeck_coefficient_by_axis_microvolt_per_K": {"best conducting": {"300 K": [-614, -418, -236, -92], "600 K": [-729, -531, -334, -151], "900 K": [-774, -576, -378, -185]}, "second": {"300 K": [-602, -404, -213, -88], "600 K": [-709, -511, -315, -140], "900 K": [-762, -564, -367, -198]}, "third": {"300 K": [-666, -468, -273, -83], "600 K": [-744, -546, -348, -156], "900 K": [-786, -588, -390, -174]}}, "conductivity_over_relaxation_time_1e18_per_ohm_m_s": {"300 K": [0.019, 0.19, 1.8, 11], "600 K": [0.011, 0.11, 1.0, 8.2], "900 K": [0.0076, 0.076, 0.75, 6.5]}, "conductivity_over_relaxation_time_by_axis_1e18_per_ohm_m_s": {"best conducting": {"300 K": [0.029, 0.28, 2.6, 17], "600 K": [0.016, 0.16, 1.6, 12], "900 K": [0.011, 0.11, 1.1, 9.8]}, "second": {"300 K": [0.019, 0.19, 1.7, 8.8], "600 K": [0.0089, 0.089, 0.85, 6.2], "900 K": [0.0059, 0.059, 0.57, 4.9]}, "third": {"300 K": [0.01, 0.1, 1.1, 8.0], "600 K": [0.0073, 0.073, 0.72, 5.9], "900 K": [0.0055, 0.055, 0.55, 4.8]}}, "undoped_seebeck_coefficient_microvolt_per_K": {"900 K": 308}, "undoped_seebeck_coefficient_with_scattering_by_density_of_states_microvolt_per_K": {"900 K": 700}, "undoped_seebeck_coefficient_by_axis_microvolt_per_K": {"best conducting": {"900 K": 581}, "second": {"900 K": -63}, "third": {"900 K": 397}}, "undoped_conductivity_over_relaxation_time_1e18_per_ohm_m_s": {"900 K": 0.00013}, "undoped_conductivity_over_relaxation_time_by_axis_1e18_per_ohm_m_s": {"best conducting": {"900 K": 0.00015}, "second": {"900 K": 0.00013}, "third": {"900 K": 0.00011}}, "undoped_carriers_of_each_sign_per_cm3": {"900 K": 6100000000000000.0}, "fermi_level_above_the_conduction_band_bottom_eV": {"300 K": [-0.12, -0.06, 0.01, 0.09], "600 K": [-0.32, -0.2, -0.08, 0.06], "900 K": [-0.54, -0.36, -0.18, 0.01]}, "conductivity_mass_in_electron_masses": {"300 K": [1.5, 1.5, 1.6, 2.5], "600 K": [2.6, 2.6, 2.7, 3.4], "900 K": [3.7, 3.7, 3.8, 4.4]}, "seebeck_mass_in_electron_masses": {"300 K": [2.7, 2.7, 2.8, 3.1], "600 K": [3.0, 3.0, 3.1, 3.0], "900 K": [2.9, 2.9, 2.9, 2.8]}, "highest_power_factor_over_relaxation_time_1e10_W_per_m_K2_s": {"300 K": 12, "600 K": 19, "900 K": 22}, "doping_at_that_power_factor_per_cm3": {"300 K": 3e+20, "600 K": 7e+20, "900 K": 1e+21}, "seebeck_coefficient_at_that_power_factor_microvolt_per_K": {"300 K": -155, "600 K": -181, "900 K": -189}, "gap_of_these_bands_eV": 1.78}, "structure": {"cell": {"a": 6.647, "b": 7.354, "c": 8.931, "alpha": 95.66, "beta": 105.8, "gamma": 90.33}, "sites": [["Ca", "1a", 0, 0, 0], ["La", "2i", 0.2265, 0.4273, 0.3314], ["La", "2i", 0.4354, 0.0902, 0.7446], ["Cu", "2i", 0.0607, 0.8335, 0.4505], ["Cu", "2i", 0.161, 0.3958, 0.9274], ["Cu", "2i", 0.2725, 0.6993, 0.8476], ["S", "2i", 0.0318, 0.9046, 0.7042], ["S", "2i", 0.1774, 0.407, 0.6723], ["S", "2i", 0.1942, 0.6781, 0.0864], ["S", "2i", 0.3786, 0.207, 0.0778], ["S", "2i", 0.4131, 0.7711, 0.4989]], "relaxed_in": "r²SCAN", "starting_structure": "a guess, made by putting other elements into another crystal's structure, and relaxing or resizing it with learned potentials"}, "ground_state": {"method": "r²SCAN", "program": "dft", "energy_above_hull_meV_per_atom": 4, "magnetic_order": "none"}, "notes_on_the_results": {"notes": ["The bands have a gap of 1.78 eV, against a gap of 1.79 eV without spin–orbit coupling. r²SCAN puts empty f bands too low and filled ones too high, so these results would be unreliable if the narrow f bands of La lay near a band edge, which this calculation doesn't tell.", "Within 0.3 eV of their bottom, the conduction bands have minima at the zone-boundary point k = (0, 0, 0.5) (one valley), at the zone-boundary point k = (0.5, 0, −0.5) (one valley, 0.04 eV higher), at a point near k = (−0.45, 0.38, 0.4) (2 valleys, 0.14 eV higher), at a point near k = (−0.42, 0.06, 0.56) (one valley, 0.26 eV higher) and further off at other points. Here k is in the reciprocal axes of the conventional cell. Valleys with a barrier of under 15 meV between them count as one. Where two bands cross, the interpolation can make the crossing look like a valley.", "The sums count the calculated bands' states within 1.2 eV of the band edges, with BoltzTraP2's limit on the Fermi function's argument (fd._FD_XMAX) set to 60. For the second set, our script finds the mean squared velocity at each energy in bins of 0.005 meV, on up to eight randomly shifted k-meshes. Some of the higher conduction bands in that range were left out, which can make the values at 900 K slightly off.", "BoltzTraP2 interpolated the bands from 1,132 k-points that symmetry leaves distinct, and misses further points near the edges by about 1 meV. The crystal's lattice planes lie up to 8.5 Å apart, so each k-point near a band edge was put on a line of 12 across the zone, at right angles to those planes. As a check, the sums were repeated with lines of half as many, and with a Fourier series that is smoother from one line to the next, each time with other random shifts. That changes the given tables of Seebeck coefficients and conductivities by 4% or less, with a coefficient's size taken as at least 86 μV/K and at most 500.", "The undoped values hang on the gap, and the coefficient above all on the assumption that electrons and holes have the same relaxation time. At 900 K they hold only for a perfect crystal, since a real one's defects can outnumber so few carriers. At 300 and 600 K so few carriers cross the gap that they aren't given."]}, "run_times": {"this_property": ["r²SCAN+SOC single point with band energies, 4 runs (21 atoms, 30 k-points): from 69 s (bands at 96 k-points) to 4.8 min (bands at 129 k-points) on 16 vCPUs, summing to 10 min.", "r²SCAN+SOC single point with band energies, 5 runs (21 atoms, 30 k-points): from 2.7 min to 9.3 min (both of those: bands at 155 k-points) on 16 vCPUs (Intel Xeon), summing to 25 min.", "BoltzTraP2, band interpolation and Boltzmann transport, 3 runs (21 atoms, 32 bands): from 44 s (1,132 irreducible k-points) to 53 s (754 irreducible k-points) on 4 vCPUs, summing to 2.4 min.", "BoltzTraP2, band interpolation and search for valleys (21 atoms, 32 bands, 365 irreducible k-points): 3 s on 4 vCPUs (Intel Xeon).", "Together these used 9.4 vCPU-hours."]}}